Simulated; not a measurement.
{"property": "local vibrational modes of a defect", "host": "bulk 2H-WS₂", "formula": "WS2", "defect": "a vacancy of W paired with an interstitial H", "symbol": "v_W–H_i", "charge": "-2", "space_group_of_the_host": "P6_3/mmc", "series": ["Local modes of an interstitial H paired with another defect, in bulk 2H-WS₂", "Local modes of v_W–H_i in bulk 2H-WS₂, by charge", "Local modes of v_W–H_i(-2) across hosts"], "method": "Every value is calculated by DFT, and not measured, in the plane-wave PAW program VASP 6.6.1, and is in the meta-GGA r²SCAN unless it's under another method's name. The cell has 72 sites, on the measured lattice (Schutte et al., Journal of Solid State Chemistry, 1987, doi:10.1016/0022-4596(87)90057-0), with one mean-value k-point, a cutoff of 500 eV and the PAW files H_GW, S_GW and W_sv_GW. Its charge has a uniform background, and its forces no correction for that. Each run began with a rough one in PBEsol, from neutral atoms, whose mismatch in charge can set off a BRMIX warning there. The form and spin that it starts from were the lowest at this charge in HSE06, in a search of many sites, shapes and spins in our DFT code, on an earlier build, in which this charge is stable for some Fermi levels. That leaves out states whose carrier spreads into the host's bands. Such a search misses a lower form in about 4% of cases. r²SCAN relaxed that start, and moved the light atom (H#1) by ±0.02 Å along three axes. The other force constants began as the perfect supercell's in r²SCAN, with guessed springs for new bonds. Those that a local mode needs were then calculated, by further moves along it, until at least 95% of it lay along calculated moves. That analysis is by our own code. To compare methods, the screened hybrid HSE06 and the GGAs PBEsol and RPBE were each set to relax the defect in that cell, and to move it there along the highest of those modes, up to three (only the highest of a degenerate set), allowing for a small change in their shape. All keep that one lattice. Each method's own would change its values. A stretch's anharmonic levels solve Schrödinger's equation on r²SCAN's curve along that mode alone. That leaves out its coupling to bends, rotation and the neighbours' own motion, which matters most for H between two atoms or in a strong hydrogen bond. There is no dispersion term, spin–orbit coupling, temperature or zero-point expansion of the lattice.", "lab_check": "For modes of H, r²SCAN passed a check against 43 measured lines, mostly stretches, in Si, Ge, III–V and II–VI compounds and oxides. Taking the anharmonic fundamental where one is given, it was 3.3% off on average and 12% at worst, and its changes between defects in one host were 15% off, with the right sign in all 61 that were over 3%. Ten of those stretches have only a harmonic value, which was 5% too high on average. With the same anharmonic shifts, HSE06 was about 4% off (mostly too high), PBEsol 6% (mostly too low) and RPBE 3%. Over both H and heavier atoms, 45 isotope shifts were 4.6% off. Most of the measured lines were read in abstracts, reviews and tables, and no mode in a gap of the host's bands was among them.", "known_error": "In 95 defects in oxides, nitrides and other crystals with wide gaps, a cell of about twice this size changed local modes by 0.5% on average and 2.6% at most, but for one that relaxed otherwise. A 2×2×2 k-mesh changed those of about 120 defects by 0.2% on average and 3% at most. Harder PAW files at 950 eV changed 115 defects' modes by 0.5% on average and 7% at most. Moving every atom changed three defects' by at most 0.2%. A mode near a band's edge can count as local in one cell and not in another, and one can be missed if it's weakly localised, above all in a gap, or if it lies mostly on a displaced neighbour. Under 1,000 cm⁻¹ HSE06's values, which come from its forces, are now and then rough. ", "definitions": "A local mode here lies outside the perfect crystal's phonon bands (over 1% above their top, or in a gap and 2.5% clear of them), and has at least 30% of its kinetic energy on the light atoms and their neighbours. The defect's other atoms may have modes of their own, which are given apart, and only where they were calculated and lie over 2% above the bands. The point group is that of the atoms within about 3 Å of the defect, to 0.05 Å. Modes that it makes degenerate are given as one, at their mean, since the cell's shape and its k-points can split them, and can lower the point group too. Wavenumbers are harmonic unless they're called anharmonic, and are for each element's commonest isotope. Whether a mode shows in infrared absorption or Raman scattering isn't calculated. A light atom's force constants and own wavenumbers are with every other atom held, along its three principal axes, and aren't lines of a spectrum. Its quartiles are those of the wavenumbers among which its kinetic energy along that axis is shared once all atoms move. Inside the host's bands these are rough, since they rest mostly on the perfect crystal's force constants, and are no sharp lines. A small v is a vacancy.", "structure_in_r²SCAN": {"shape": "One H lies between the sites, with 1 S at 1.35 Å. A 6-fold site of W is empty, 3.72 Å from the H.", "point_group": "Cs", "atoms_Å": {"H#1": "0.000 0.000 0.000", "S#2": "-0.002 0.910 1.001", "W#3": "-3.184 2.716 2.585", "S#4": "-0.006 1.002 3.947"}, "largest_force_left_eV/Å": 0.008}, "electrons_in_r²SCAN": {"net_spin_μB": 1, "moments_in_the_atoms'_spheres_μB": {"W#3": 0.2, "S#4": 0.19}, "least_gap_within_one_spin_at_the_k_point_eV": 0.37, "energies_of_other_net_spins_above_it_unrelaxed_eV": {"3 μB": 0.32}}, "top_of_the_host's_phonon_bands_in_r²SCAN": "449 cm⁻¹, from the force constants of a perfect cell of 120 sites. Those lack the long-range field of the longest longitudinal optical waves, which may lie higher, or in a gap. Without that field a gap among the optical bands can also close, and a mode in it then isn't listed.", "local_modes": [{"r²SCAN_wavenumber_cm⁻¹": 2564, "degeneracy": 1, "lies": "471% above the host's phonon bands", "motion": "It mainly stretches S#2–H#1.", "shares_of_its_kinetic_energy": {"H#1": 0.97, "S#2": 0.03}, "moves_for_a_longest_of_1": {"H#1": "0.00 -0.67 -0.74"}, "changes_of_bonds_with_those_moves": {"H#1–S#2": 1.03}, "direction_of_H#1's_move": "42° from the c axis", "isotopes_in_r²SCAN": [{"change": "D in place of H at H#1", "wavenumber_cm⁻¹": 1840, "shift_cm⁻¹": -724.2, "ratio_of_H's_to_D's": 1.394}, {"change": "³⁴S in place of ³²S at S#2", "wavenumber_cm⁻¹": 2562, "shift_cm⁻¹": -2.2}], "anharmonic_in_r²SCAN": {"fundamental_cm⁻¹": 2440, "change_from_the_harmonic_%": -4.9, "first_overtone_cm⁻¹": 4754, "fundamental_with_D_cm⁻¹": 1776, "ratio_of_H's_to_D's": 1.374, "change_in_S#2–H#1_in_Å_and_energy_in_eV": ["-0.295 1.839", "-0.148 0.342", "0.000 0.000", "0.148 0.196", "0.295 0.605", "0.443 1.060"]}, "by_method_cm⁻¹": {"r²SCAN": 2564, "HSE06": 2603, "PBEsol": 2396, "RPBE": 2488}, "methods'_range_as_%_of_their_mean": 8.3}, {"r²SCAN_wavenumber_cm⁻¹": 711, "degeneracy": 1, "lies": "58% above the host's phonon bands", "motion": "H#1 moves across its bond to S#2: a bend, or wag.", "shares_of_its_kinetic_energy": {"H#1": 0.96, "S#2": 0.03}, "moves_for_a_longest_of_1": {"H#1": "-0.03 0.72 -0.70"}, "direction_of_H#1's_move": "46° from the c axis", "isotopes_in_r²SCAN": [{"change": "D in place of H at H#1", "wavenumber_cm⁻¹": 514, "shift_cm⁻¹": -196.5, "ratio_of_H's_to_D's": 1.382}, {"change": "³⁴S in place of ³²S at S#2", "wavenumber_cm⁻¹": 710, "shift_cm⁻¹": -0.7}], "by_method_cm⁻¹": {"r²SCAN": 711, "HSE06": 715, "PBEsol": 666, "RPBE": 684}, "methods'_range_as_%_of_their_mean": 7.0}, {"r²SCAN_wavenumber_cm⁻¹": 689, "degeneracy": 1, "lies": "53% above the host's phonon bands", "motion": "H#1 moves across its bond to S#2: a bend, or wag.", "shares_of_its_kinetic_energy": {"H#1": 0.96, "S#2": 0.03}, "moves_for_a_longest_of_1": {"H#1": "1.00 0.02 -0.02"}, "direction_of_H#1's_move": "89° from the c axis", "isotopes_in_r²SCAN": [{"change": "D in place of H at H#1", "wavenumber_cm⁻¹": 501, "shift_cm⁻¹": -188.5, "ratio_of_H's_to_D's": 1.376}, {"change": "³⁴S in place of ³²S at S#2", "wavenumber_cm⁻¹": 688, "shift_cm⁻¹": -0.7}], "by_method_cm⁻¹": {"r²SCAN": 689, "HSE06": 699, "PBEsol": 640, "RPBE": 653}, "methods'_range_as_%_of_their_mean": 8.8}], "light_atoms_in_r²SCAN": [{"atom": "H#1", "neighbours_Å": {"S#2": 1.353}, "principal_axes": [{"axis": "0.00 0.67 0.74", "force_constant_eV/Å²": 23.7, "own_wavenumber_cm⁻¹": 2527, "quartiles_cm⁻¹": [2560, 2560, 2560]}, {"axis": "-0.02 0.74 -0.67", "force_constant_eV/Å²": 1.8, "own_wavenumber_cm⁻¹": 697, "quartiles_cm⁻¹": [710, 710, 710]}, {"axis": "1.00 0.02 -0.02", "force_constant_eV/Å²": 1.7, "own_wavenumber_cm⁻¹": 678, "quartiles_cm⁻¹": [690, 690, 690]}], "harmonic_zero_point_energy_saved_by_D_meV": 70}], "bonds_by_method_Å": {"H#1–S#2": {"r²SCAN": 1.353, "HSE06": 1.35, "PBEsol": 1.377, "RPBE": 1.362}}, "host_crystal": {"primitive_cell_Å": ["3.1530 0.0000 0.0000", "-1.5765 2.7306 0.0000", "0.0000 0.0000 12.3230"], "supercell_matrices": {"72 sites": [[-2, 2, 0], [-4, -2, 0], [1, 0, 1]]}}, "run_times": ["r²SCAN relaxation, force constants and local modes, in VASP, in the small cell (72 atoms): 4,011 s on 16 vCPUs (Intel Xeon).", "HSE06 relaxation and displacements, in VASP, in the small cell (72 atoms): 6,187 s on 32 vCPUs (AMD EPYC).", "PBEsol relaxation and displacements, in VASP, in the small cell (72 atoms): 1,444 s on 16 vCPUs (AMD EPYC).", "RPBE relaxation and displacements, in VASP, in the small cell (72 atoms): 712 s on 16 vCPUs (AMD EPYC).", "r²SCAN single point at another spin, in VASP, in the small cell (72 atoms): 199 s on 16 vCPUs (Intel Xeon)."]}